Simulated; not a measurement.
{"formula": "Cs2(UO2)2(SO4)3", "space_group": "P-42_1m", "property": "effective masses", "method": {"name": "r²SCAN without spin–orbit coupling or phonons, as the bare bands' conductivity masses, averaged over each edge's carriers at 300 K", "program": "The DFT code and BoltzTraP2 26.3.1"}, "notes": ["A carrier's mass is the harmonic mean over directions.", "The distance to the next band is the least at one k-point, among the states within 0.1 eV of the edge.", "A density-of-states mass gives the effective density of states at 300 K, and can lie under the conductivity mass where a band isn't parabolic.", "Values are capped at 50 mₑ. A heavier mass is only rough, and the interpolation's noise can make it far too light.", "In reality an actinide's 5f bands are much changed by spin–orbit coupling and by correlation, which are left out, so the figures for any edge that is made of them are only a rough guide.", "The remaining notes are on the crystal's structure and ground state.", "Where empty 5f levels set the gap, that in r²SCAN can be far narrower than a hybrid functional's, and we haven't tested it against measurement.", "With spin–orbit coupling a gap in r²SCAN is usually too narrow, so it needn't be nearer the real one than the gap without."], "caution": "Some of these results are doubtful; see the notes after them.", "structure": {"cell": {"a": 9.689, "c": 8.188}, "sites": [["Cs", "2a", 0, 0, 0], ["Cs", "2c", 0, 0.5, 0.135], ["U", "4e", 0.1941, 0.6941, 0.6373], ["S", "2b", 0, 0, 0.5], ["S", "4e", 0.3329, 0.8329, 0.2528], ["O", "4e", 0.1113, 0.6113, 0.4727], ["O", "4e", 0.2431, 0.7431, 0.1604], ["O", "4e", 0.2765, 0.7765, 0.8049], ["O", "4e", 0.3161, 0.8161, 0.432], ["O", "8f", 0.0188, 0.3055, 0.7889], ["O", "8f", 0.0827, 0.09, 0.3928]], "relaxed_in": "r²SCAN", "starting_structure": "a measured one from the Crystallography Open Database"}, "values": {"electron_mass_mₑ": "over 50", "electron_masses_by_direction_mₑ": {"in the ab plane": "over 50", "along c": "over 50"}, "electron_density_of_states_mass_mₑ": 46, "effective_density_of_conduction_states_at_300_K_per_cm3": 7.8e+21, "conduction_bottom_at": "X", "distance_to_the_next_conduction_band_eV": 0.0, "hole_mass_mₑ": 20, "hole_masses_by_direction_mₑ": {"in the ab plane": 14, "along c": "over 50"}, "hole_density_of_states_mass_mₑ": 12, "effective_density_of_valence_states_at_300_K_per_cm3": 1e+21, "valence_top_at": "Z", "distance_to_the_next_valence_band_eV": 0.0}, "ground_state": {"method": "r²SCAN", "program": "dft", "energy_above_hull_meV_per_atom": 0, "magnetic_order": "none"}, "notes_on_the_results": {"notes": ["The conduction band comes within 0.02 eV of its bottom at Z too.", "Electrons, whose edge lies at X: 250 mₑ in the ab plane and 4500 along c, with a harmonic mean of 360. Their band comes within 0.02 eV of that edge at Z, where the gap counts as direct. Their density-of-states mass, with all bands and valleys, is 45.9 mₑ. Two bands meet at the edge, to within 5 meV.", "Holes, whose edge lies at Z: 13.5 mₑ in the ab plane and over 310 along c, with a harmonic mean of 19.8. Their density-of-states mass, with all bands and valleys, is 11.8 mₑ. At the edge's own wavevector, the next band lies 0.11 eV lower. Among the states within 0.1 eV of the edge, that vertical distance falls to zero.", "HSE06 puts the conduction bottom at Γ, so the electrons' masses may differ from these.", "HSE06 puts the valence top at Γ, so the holes' masses may differ from these.", "A check of the slopes at some points suggests that the interpolation makes the electrons about 7% too light.", "The remaining notes are on the crystal's structure and ground state.", "The ground state's band edges weren't searched for again with spin–orbit coupling, so its gap with that may be too wide."], "on_the_method": {"known_error": "We have no test on bands as narrow as its electrons' and holes', whose masses depend strongly on the functional, and whose real carriers often hop as small polarons."}}, "run_times": {"this_property": ["r²SCAN single point with band energies, 5 runs (46 atoms, 3×3×3 k-mesh): from 12 s (bands at 2 k-points) to 3.5 min (bands at 320 k-points) on 16 vCPUs (AMD EPYC), summing to 8.6 min.", "BoltzTraP2, band interpolation and Boltzmann transport (46 atoms, 28 bands, 49 irreducible k-points): 4 s on 4 vCPUs (Intel Xeon).", "Together these used 2.3 vCPU-hours."]}}